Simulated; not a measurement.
{"formula": "CaCrO(AsO4)", "space_group": "P2_12_12_1", "property": "electric field gradients and quadrupole couplings", "method": {"name": "r²SCAN+U (U = 1 eV on Cr)", "program": "dft", "known_error": "In our tests on 74 crystals, none a known magnet or with a U, 83 quadrupole couplings lay typically 10% from the measured ones, but small ones can be far off, and in four salts with nearly degenerate d orbitals Fe's Mössbauer splittings were mostly 1.6 to 3 times too large."}, "notes": ["The gradients are for atoms at rest. Vzz is the tensor's principal value of largest size. A coupling is the size of eQVzz/h, for the isotope's tabulated quadrupole moment Q (Stone, IAEA, INDC(NDS)-0833, 2021). A site's number counts its element's sites in the structure's order.", "The remaining notes are on the crystal's structure and ground state.", "In our tests on oxides, the gap in r²SCAN with a U missed measured ones by 0.5 eV on average, and was about as often too wide as too narrow.", "r²SCAN+U can choose the wrong magnetic order, or give one to a crystal that really has none."], "caution": "The crystal's structure or ground state is in some doubt; see the notes after the results.", "values": {"sites": {"Ca": {"Vzz_1e21_V_per_m2": -5.5, "asymmetry": 0.28, "isotope": "43Ca", "quadrupole_coupling_size_MHz": 5.43, "highest_NQR_line_MHz": 1.15}, "Cr": {"Vzz_1e21_V_per_m2": -11.0, "asymmetry": 0.09, "isotope": "53Cr", "quadrupole_coupling_size_MHz": 40.0, "highest_NQR_line_MHz": 20.0}, "As": {"Vzz_1e21_V_per_m2": 6.91, "asymmetry": 0.7, "isotope": "75As", "quadrupole_coupling_size_MHz": 52.0, "highest_NQR_line_MHz": 28.0}, "O1": {"Vzz_1e21_V_per_m2": -4.99, "asymmetry": 0.44, "isotope": "17O", "quadrupole_coupling_size_MHz": 3.09, "highest_NQR_line_MHz": 0.894}, "O2": {"Vzz_1e21_V_per_m2": 12.1, "asymmetry": 0.56, "isotope": "17O", "quadrupole_coupling_size_MHz": 7.47, "highest_NQR_line_MHz": 2.12}, "O3": {"Vzz_1e21_V_per_m2": 12.6, "asymmetry": 0.16, "isotope": "17O", "quadrupole_coupling_size_MHz": 7.81, "highest_NQR_line_MHz": 2.33}, "O4": {"Vzz_1e21_V_per_m2": 13.5, "asymmetry": 0.25, "isotope": "17O", "quadrupole_coupling_size_MHz": 8.37, "highest_NQR_line_MHz": 2.48}, "O5": {"Vzz_1e21_V_per_m2": 13.1, "asymmetry": 0.46, "isotope": "17O", "quadrupole_coupling_size_MHz": 8.12, "highest_NQR_line_MHz": 2.35}}}, "structure": {"cell": {"a": 5.898, "b": 7.33, "c": 8.861}, "sites": [["Ca", "4a", 0.0201, 0.2214, 0.164], ["Cr", "4a", 0.2473, 0.2543, 0.5039], ["As", "4a", 0.0151, 0.5723, 0.7174], ["O", "4a", 0.0032, 0.1241, 0.4058], ["O", "4a", 0.0066, 0.8833, 0.8956], ["O", "4a", 0.0752, 0.7384, 0.5936], ["O", "4a", 0.2387, 0.0946, 0.6943], ["O", "4a", 0.2473, 0.5594, 0.8307]], "relaxed_in": "r²SCAN+U (U = 1 eV on Cr)", "starting_structure": "a calculated one from the Materials Project"}, "ground_state": {"method": "r²SCAN+U", "program": "dft", "energy_above_hull_meV_per_atom": 68, "magnetic_order": "antiferromagnetic"}, "notes_on_the_results": {"notes": ["By Löwdin's projections, As's p orbital along the axis of Vzz holds 0.66 electrons, and the two across it 0.67 each on average. These counts move charge from anions to cations, so they compare only between sites with like neighbours, and to about 0.03 electron. In our tests an imbalance of under 0.2 electron followed the gradient poorly.", "The gradients are those of the magnetic state, whose order, uneven filling of the orbitals or slight distortion can give a site a gradient or an asymmetry that the structure's symmetry forbids. Where it makes a site's atoms differ, the largest is given. Vzz runs from −4.99 to −4.40 at O1. An NQR line leaves out the hyperfine field of that order, which would split it.", "The remaining notes are on the crystal's structure and ground state.", "The crystal's relaxation moved far from the starting structure.", "In its magnetic order, a distortion shifts atoms by up to 0.02 Å, which is averaged out in the structure that is given."]}, "run_times": {"this_property": ["r²SCAN+U single point with electric field gradients (64 atoms, 64 k-points, spin-polarised): 2.5 min on 16 vCPUs (AMD EPYC).", "r²SCAN+U single point (64 atoms, 64 k-points, spin-polarised): 4.6 min on 16 vCPUs (AMD EPYC).", "Together these used 1.9 vCPU-hours."]}}